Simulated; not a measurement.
{"formula": "Tl2AlPu3O12", "space_group": "C2/m", "property": "magnetic ground state among collinear orders", "method": {"name": "r²SCAN", "program": "dft", "known_error": "On compounds of Ce, Yb and the actinides in our tests, it told rightly whether a magnet has a net moment or is an antiferromagnet in 29 of 41, and gave moments to 30 of 43 that have no magnetic order."}, "notes": ["The moments are spins alone, and a site's is that within a sphere whose radius is about 0.4 of its atom's shortest bond.", "A label such as Pu2 counts that element's sites, in the structure's order.", "The values with spin–orbit coupling rest on a further run, with no atom moved and the spins started along c. All the others leave it out. A small change in an actinide's spin doesn't show that the coupling matters little.", "A partly filled 5f shell has several states in r²SCAN, and a calculation can end in one that is up to 0.1 eV per atom above the lowest, with another gap and another ranking of the magnetic orders. An order of the 5f electrons can distort a crystal far more here than it really does: in our tests it strained a cubic one by 3.5%.", "The moments on plutonium are the spins alone, without the orbital moment, which opposes the spin and is usually as large or larger. The real moments on plutonium, and their order, may be quite different, or they may vanish.", "r²SCAN puts the filled 5f levels of plutonium too high and the empty ones too low, so the real gap may be much wider than r²SCAN's, as it was by 1.5 to 2 eV in our tests of three dioxides.", "The ground state's band edges weren't searched for again with spin–orbit coupling, so its gap with that may be too wide. The ground state's two gaps alone don't show whether spin–orbit coupling has inverted the bands.", "With spin–orbit coupling a gap in r²SCAN is usually too narrow, unless the bands are inverted, so it needn't be nearer the real one than the gap without."], "caution": "Some of these results are doubtful; see the notes after them.", "structure": {"cell": {"a": 12.102, "b": 7.766, "c": 7.309, "beta": 119.87}, "sites": [["Tl", "4i", 0.3245, 0, 0.5156], ["Al", "2a", 0, 0, 0], ["Pu", "2c", 0, 0, 0.5], ["Pu", "4e", 0.25, 0.25, 0], ["O", "4i", 0.0541, 0, 0.2873], ["O", "4i", 0.3241, 0, 0.0755], ["O", "8j", 0.1232, 0.1755, 0.0581], ["O", "8j", 0.1313, 0.1827, 0.6609]], "relaxed_in": "r²SCAN", "starting_structure": "a calculated one from the Alexandria database"}, "values": {"magnetic_order": "antiferromagnetic", "kind_of_order_is_decided_in_this_method": true, "net_moment_μB_per_formula_unit": 0.0, "site_moments_μB": {"Pu2": [1.88, -1.88], "Pu1": [1.23, -1.23], "O1": [0.06, -0.06], "O3": [0.11, -0.11], "O2": [0.13, -0.13], "O4": [0.09, -0.09]}, "with_spin_orbit": {"sizes_of_spin_moments_μB": {"Pu": {"from": 1.14, "to": 1.72}}}, "without_it_on_the_same_k_points": {"sizes_of_spin_moments_μB": {"Pu": {"from": 1.23, "to": 1.88}}}, "list_of_orders": [{"order": "the ground state's order (spins opposed in none of the Pu2–Pu2 pairs at 3.88 Å, none of the Pu1–Pu2 pairs at 3.91 Å and all of the Pu2–Pu2 pairs at 6.05 Å)", "energy_meV_per_magnetic_atom": -2.8}, {"order": "spins opposed in none of the Pu2–Pu2 pairs at 3.88 Å, all of the Pu1–Pu2 pairs at 3.91 Å and none of the Pu2–Pu2 pairs at 6.05 Å", "energy_meV_per_magnetic_atom": -1.6}, {"order": "spins opposed in none of the Pu2–Pu2 pairs at 3.88 Å, all of the Pu1–Pu2 pairs at 3.91 Å and all of the Pu2–Pu2 pairs at 6.05 Å", "energy_meV_per_magnetic_atom": -1.0}, {"order": "parallel spins", "energy_meV_per_magnetic_atom": 0}, {"order": "spins opposed in all of the Pu2–Pu2 pairs at 3.88 Å, half of the Pu1–Pu2 pairs at 3.91 Å and all of the Pu2–Pu2 pairs at 6.05 Å", "energy_meV_per_magnetic_atom": 20}]}, "ground_state": {"method": "r²SCAN", "program": "dft", "energy_above_hull_meV_per_atom": 150}, "notes_on_the_results": {"notes": ["By their coarse meshes of k-points, the list's energies can be several meV off.", "The crystal's relaxation moved far from the starting structure.", "The crystal's relaxation began in space group R-3m with 18 atoms in the primitive cell, and didn't keep that symmetry.", "Spins are parallel out to 3.91 Å, and opposed in all of the Pu2–Pu2 pairs at 6.05 Å and in all of the Pu1–Pu2 pairs at 6.11 Å.", "This is the lowest state found from 18 collinear starts. The list's distances and energies, per Pu, are from rougher runs with fewer k-points, on one structure close to the final one. With the two compared states relaxed and with the full k-points, this state lies 2.8 meV per Pu below parallel spins. The list leaves out further states.", "Parallel spins end 105 meV per Pu lower from a later start than from their first one, which may come from another structure, other moments or another filling of the orbitals. Much of that gain may come from another filling of the f orbitals, and not from the atoms' moves."]}}